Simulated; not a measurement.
{"material": "amorphous Dy₀.₉Hf₀.₁O₁.₅₅ on GaP", "family": "amorphous insulators on silicon, germanium and other cubic channels", "design": {"channel": "GaP", "host": "Dy", "guest": "Hf", "share": 0.1, "nitrogen": 0}, "what": "one periodic stack of amorphous Dy₀.₉Hf₀.₁O₁.₅₅ and GaP(001), with two interfaces", "formula": "Dy40Ga48Hf4O80P40", "method": "A stack is periodic, with two abrupt interfaces on GaP(001), and has no native oxide, interlayer, hydrogen or fixed charge. Both of the channel's faces end in Ga. The insulator has just enough extra anions to take the electrons of the faces' cut bonds. The insulator was melted and quenched between the faces by the learned potential PET-MAD, with every mass set to 25 u, under restraints that keep the channel whole, its back bonds free of anions, the anions apart and the film unpolarised. Then r²SCAN relaxed it for up to about eight steps at one k-point, with the channel's inner planes held, and lined up the two sides by the potentials at their atoms. The insulator's edges are medians over 6 cells of the glass alone, which PET-MAD quenched and r²SCAN relaxed. They are from PBE0 with 1/ε∞ of exact exchange, in one snapshot of PET-MAD's zero-point and 300 K vibrations. The channel's edges are HSE06's at r²SCAN's lattice, with the valence edge raised as spin–orbit coupling raises r²SCAN's. The code is our DFT code, but for the channel's lattice and spin–orbit shift and the glass's ε∞, which are VASP's.", "check_against_measurements": {"summary": "This method failed its check, against internal photoemission from one group on 12 channels and photoemission from seven groups on silicon. Between channels, a change in the insulator's conduction edge over the channel's valence edge was 0.68 eV off (root mean square), where 0.5 was allowed and predicting no change gives 0.70. A change of insulator was 0.69 eV off for electrons, against 0.64, and 0.87 for holes, against 0.92. Without silica, both were about twice as far off as predicting no change. Against internal photoemission, the conduction edges of insulators other than silica lay 0.5 eV too low on silicon, on average, and 0.5 eV too high on germanium. Barriers for holes were 0.7 eV too high on average, and Al₂O₃'s and HfO₂'s on silicon 0.9 to 2.3 eV too high. Nine of the alloy channels weren't compared, SiGe among them. The channel's gap, which the barrier for electrons subtracts, is unchecked, as are the density, the permittivity and the bonds.", "properties": {}}, "known_limit": "Where our DFT code holds a lanthanide's 4f shell in the core, it uses pslibrary's PAW files with an added f projector. That projector was set by agreement with VASP, so a repeat in VASP isn't wholly independent.", "caveats": ["The potential feels no long-range field, and it sets where the ions near the interface end up, and so the interface's dipole. Melting eight pairs again in r²SCAN moved their mean barriers by up to 0.7 eV, and the standard errors leave that out.", "A stack has a gap if r²SCAN gives it over 0.3 eV at its one k-point. The others are averaged in, and the mean is unsound if they are the majority.", "The learned potential treated Dy as Y. DFT has Dy with its 4f shell in the core, so the edges leave out any 4f levels.", "By our own rule, a cell is partly crystallised if its cations' strongest Bragg peak is over half a perfect crystal's. Glassy ones have 0.15 to 0.4 of it, and some lie between.", "The hybrid's gaps of these glasses can miss those of real films by about 2 eV either way. Silica's is 9.9 eV against a measured 8.9 (Afanas'ev and Stesmans, 2000)."], "this_stack": {"electron_barrier_ev": 0.753, "hole_barrier_ev": 2.539, "r2scan_gap_at_one_k_point_ev": 1.91}, "mean_of_all_stacks": {"electron_barrier_ev": 1.141, "hole_barrier_ev": 2.152, "percent_with_a_gap": 100.0}, "partly_crystallised": false, "strongest_bragg_peak_of_the_cations": 0.383, "mean_atom_of_the_channel_faces": {"bonds_to_insulator_anions": 2.125, "bonds_to_insulator_cations": 0.0, "bonds_along_the_face": 0.0, "share_with_under_four_bonds": 0.062}, "largest_force_left_ev_angstrom": 0.069, "quench_ps": 13.8, "structure_from_learned_potential": {"lattice_angstrom": [[10.9, 0.0, 0.0], [0.0, 10.9, 0.0], [0.0, 0.0, 30.908]], "sites_fractional": [["Ga", 0.0263, 0.0002, 0.4496], ["Ga", 0.2339, 0.2289, 0.4376], ["Ga", 0.9927, 0.4508, 0.4488], ["Ga", 0.2092, 0.7142, 0.4446], ["Ga", 0.538, 0.0338, 0.4438], ["Ga", 0.7504, 0.2532, 0.4301], ["Ga", 0.505, 0.5074, 0.4455], ["Ga", 0.7254, 0.7276, 0.4421], ["P", 0.1224, 0.3674, 0.3958], ["P", 0.38, 0.1192, 0.3984], ["P", 0.124, 0.8684, 0.4006], ["P", 0.3635, 0.6158, 0.4008], ["P", 0.6133, 0.3796, 0.3949], ["P", 0.8799, 0.1094, 0.3988], ["P", 0.6226, 0.8754, 0.4003], ["P", 0.8732, 0.6128, 0.402], ["Ga", 0.9947, 0.2416, 0.3531], ["Ga", 0.2503, 0.9947, 0.3541], ["Ga", 0.9921, 0.7439, 0.3558], ["Ga", 0.2469, 0.4964, 0.3526], ["Ga", 0.4951, 0.2487, 0.3522], ["Ga", 0.7499, 0.996, 0.3535], ["Ga", 0.4936, 0.7483, 0.3552], ["Ga", 0.7489, 0.5025, 0.3536], ["P", 0.125, 0.125, 0.3086], ["P", 0.375, 0.375, 0.3086], ["P", 0.125, 0.625, 0.3086], ["P", 0.375, 0.875, 0.3086], ["P", 0.625, 0.125, 0.3086], ["P", 0.875, 0.375, 0.3086], ["P", 0.625, 0.625, 0.3086], ["P", 0.875, 0.875, 0.3086], ["Ga", 0.0, 0.0, 0.2645], ["Ga", 0.25, 0.25, 0.2645], ["Ga", 0.0, 0.5, 0.2645], ["Ga", 0.25, 0.75, 0.2645], ["Ga", 0.5, 0.0, 0.2645], ["Ga", 0.75, 0.25, 0.2645], ["Ga", 0.5, 0.5, 0.2645], ["Ga", 0.75, 0.75, 0.2645], ["P", 0.125, 0.375, 0.2204], ["P", 0.375, 0.125, 0.2204], ["P", 0.125, 0.875, 0.2204], ["P", 0.375, 0.625, 0.2204], ["P", 0.625, 0.375, 0.2204], ["P", 0.875, 0.125, 0.2204], ["P", 0.625, 0.875, 0.2204], ["P", 0.875, 0.625, 0.2204], ["Ga", 0.0, 0.25, 0.1763], ["Ga", 0.25, 0.0, 0.1763], ["Ga", 0.0, 0.75, 0.1763], ["Ga", 0.25, 0.5, 0.1763], ["Ga", 0.5, 0.25, 0.1763], ["Ga", 0.75, 0.0, 0.1763], ["Ga", 0.5, 0.75, 0.1763], ["Ga", 0.75, 0.5, 0.1763], ["P", 0.125, 0.125, 0.1322], ["P", 0.375, 0.375, 0.1322], ["P", 0.125, 0.625, 0.1322], ["P", 0.375, 0.875, 0.1322], ["P", 0.625, 0.125, 0.1322], ["P", 0.875, 0.375, 0.1322], ["P", 0.625, 0.625, 0.1322], ["P", 0.875, 0.875, 0.1322], ["Ga", 0.0023, 0.9986, 0.0853], ["Ga", 0.2537, 0.244, 0.0887], ["Ga", 0.0062, 0.4955, 0.0898], ["Ga", 0.258, 0.7475, 0.0853], ["Ga", 0.5045, 0.9945, 0.0878], ["Ga", 0.7486, 0.251, 0.0884], ["Ga", 0.4983, 0.5058, 0.0868], ["Ga", 0.7568, 0.7461, 0.0881], ["P", 0.1181, 0.3591, 0.0465], ["P", 0.3905, 0.1335, 0.0439], ["P", 0.1441, 0.8843, 0.0377], ["P", 0.3664, 0.6091, 0.0393], ["P", 0.6332, 0.3878, 0.0436], ["P", 0.8737, 0.1332, 0.0426], ["P", 0.6172, 0.8517, 0.0425], ["P", 0.9034, 0.6329, 0.0453], ["Ga", 0.9866, 0.2855, 0.99], ["Ga", 0.2921, 0.006, 0.9946], ["Ga", 0.0684, 0.7144, 0.9988], ["Ga", 0.2302, 0.4468, 0.9911], ["Ga", 0.4948, 0.2806, 0.0], ["Ga", 0.7403, 0.9959, 0.0122], ["Ga", 0.4741, 0.736, 0.9907], ["Ga", 0.775, 0.5107, 0.0047], ["Dy", 0.8565, 0.3273, 0.5333], ["O", 0.7811, 0.9101, 0.7998], ["O", 0.6271, 0.0352, 0.7455], ["O", 0.0829, 0.8584, 0.6389], ["Dy", 0.3814, 0.8716, 0.5284], ["O", 0.2495, 0.2683, 0.8604], ["O", 0.3935, 0.1305, 0.76], ["O", 0.7934, 0.131, 0.8584], ["O", 0.9535, 0.1671, 0.9472], ["O", 0.629, 0.6143, 0.8337], ["Hf", 0.8206, 0.3108, 0.8317], ["Dy", 0.9323, 0.6784, 0.5209], ["O", 0.7006, 0.7585, 0.6644], ["O", 0.9898, 0.3506, 0.8614], ["Dy", 0.4346, 0.9285, 0.9055], ["O", 0.892, 0.1851, 0.7814], ["Dy", 0.2268, 0.5028, 0.5116], ["O", 0.1282, 0.1106, 0.5989], ["Dy", 0.9533, 0.1786, 0.6287], ["O", 0.8048, 0.5361, 0.5539], ["O", 0.9904, 0.9214, 0.5008], ["O", 0.8934, 0.8727, 0.8773], ["O", 0.9388, 0.3294, 0.7087], ["Dy", 0.8093, 0.7972, 0.9325], ["O", 0.0943, 0.6238, 0.5629], ["Dy", 0.8035, 0.9605, 0.5329], ["O", 0.9487, 0.5801, 0.6496], ["O", 0.5309, 0.7545, 0.5593], ["O", 0.2341, 0.0116, 0.5285], ["O", 0.8688, 0.4012, 0.9706], ["Dy", 0.6058, 0.5834, 0.5397], ["O", 0.1451, 0.7634, 0.7179], ["Dy", 0.0933, 0.8202, 0.8842], ["O", 0.2167, 0.396, 0.5731], ["Dy", 0.941, 0.0054, 0.8225], ["Dy", 0.765, 0.4473, 0.6283], ["O", 0.689, 0.9796, 0.5904], ["O", 0.0876, 0.0287, 0.7652], ["O", 0.0497, 0.3918, 0.506], ["Dy", 0.8301, 0.7215, 0.8235], ["O", 0.7748, 0.7835, 0.4959], ["O", 0.5676, 0.4924, 0.6105], ["O", 0.0684, 0.1237, 0.6854], ["Dy", 0.762, 0.1841, 0.927], ["O", 0.9054, 0.92, 0.6931], ["O", 0.089, 0.5405, 0.7728], ["Dy", 0.5803, 0.6226, 0.7046], ["O", 0.6434, 0.2737, 0.8009], ["O", 0.8227, 0.4303, 0.7821], ["O", 0.2357, 0.5436, 0.643], ["Dy", 0.4848, 0.7604, 0.815], ["O", 0.27, 0.9618, 0.687], ["Dy", 0.6268, 0.0611, 0.8167], ["O", 0.1172, 0.356, 0.9494], ["O", 0.2807, 0.0869, 0.9403], ["Dy", 0.5552, 0.8433, 0.6218], ["O", 0.6428, 0.162, 0.4647], ["Dy", 0.3819, 0.4015, 0.6149], ["Dy", 0.5351, 0.4518, 0.8118], ["Dy", 0.4452, 0.9538, 0.7249], ["O", 0.9553, 0.3621, 0.6023], ["O", 0.4884, 0.0204, 0.5002], ["O", 0.844, 0.3614, 0.4634], ["O", 0.3994, 0.885, 0.9751], ["Dy", 0.2567, 0.7501, 0.6538], ["O", 0.3526, 0.5924, 0.8191], ["Dy", 0.104, 0.9217, 0.5693], ["O", 0.7293, 0.4784, 0.6964], ["O", 0.7306, 0.3633, 0.8857], ["O", 0.575, 0.8859, 0.858], ["O", 0.8379, 0.6221, 0.8883], ["Dy", 0.9954, 0.5101, 0.9185], ["O", 0.3171, 0.8775, 0.5983], ["Dy", 0.7451, 0.8725, 0.732], ["O", 0.3424, 0.27, 0.6647], ["Dy", 0.9263, 0.5362, 0.7295], ["O", 0.9107, 0.1363, 0.5558], ["O", 0.4295, 0.2119, 0.5826], ["O", 0.1368, 0.5807, 0.8745], ["Hf", 0.0378, 0.2075, 0.7418], ["O", 0.7385, 0.9842, 0.9537], ["O", 0.1067, 0.1424, 0.464], ["Dy", 0.1547, 0.199, 0.5321], ["O", 0.3372, 0.8832, 0.7863], ["Dy", 0.1492, 0.4228, 0.8253], ["O", 0.2978, 0.2889, 0.49], ["O", 0.3722, 0.3698, 0.9692], ["Dy", 0.1178, 0.1825, 0.9073], ["O", 0.5021, 0.0232, 0.6532], ["O", 0.4645, 0.4594, 0.5045], ["O", 0.2882, 0.7151, 0.4975], ["Dy", 0.7421, 0.2978, 0.7301], ["O", 0.4688, 0.4424, 0.8812], ["Dy", 0.6504, 0.5437, 0.9042], ["O", 0.5618, 0.7773, 0.7503], ["O", 0.6673, 0.2786, 0.5541], ["Dy", 0.2756, 0.073, 0.8126], ["Dy", 0.8944, 0.7772, 0.6404], ["O", 0.4904, 0.6843, 0.9325], ["O", 0.5687, 0.2127, 0.9509], ["Dy", 0.4976, 0.2396, 0.5143], ["Dy", 0.188, 0.7132, 0.7834], ["O", 0.0842, 0.6056, 0.4687], ["O", 0.9088, 0.8232, 0.5724], ["O", 0.4448, 0.7412, 0.6725], ["O", 0.617, 0.6167, 0.467], ["O", 0.0364, 0.7915, 0.8174], ["Dy", 0.3321, 0.6027, 0.8945], ["O", 0.9983, 0.7576, 0.9465], ["O", 0.3029, 0.8005, 0.8782], ["O", 0.7164, 0.6239, 0.9656], ["O", 0.8248, 0.6916, 0.7527], ["O", 0.7522, 0.2459, 0.6523], ["Dy", 0.3565, 0.3018, 0.731], ["Dy", 0.3121, 0.0818, 0.631], ["Hf", 0.0848, 0.5024, 0.6086], ["O", 0.1827, 0.2869, 0.7688], ["O", 0.1603, 0.5928, 0.9679], ["O", 0.4432, 0.0957, 0.8598], ["Dy", 0.6173, 0.152, 0.6111], ["Dy", 0.4128, 0.2584, 0.9047], ["O", 0.1162, 0.0219, 0.8622], ["Hf", 0.0891, 0.9379, 0.7041], ["O", 0.488, 0.4529, 0.7421]]}, "structure_after_r2scan": {"lattice_angstrom": [[10.9, 0.0, 0.0], [0.0, 10.9, 0.0], [0.0, 0.0, 30.908]], "sites_fractional": [["Ga", 0.0294, 0.0014, 0.4494], ["Ga", 0.2352, 0.2339, 0.438], ["Ga", 0.9915, 0.4598, 0.4477], ["Ga", 0.2115, 0.7178, 0.4449], ["Ga", 0.5409, 0.0383, 0.444], ["Ga", 0.7516, 0.2576, 0.4297], ["Ga", 0.5094, 0.5118, 0.4454], ["Ga", 0.7275, 0.7339, 0.4423], ["P", 0.1226, 0.3709, 0.3958], ["P", 0.3807, 0.1221, 0.3988], ["P", 0.1261, 0.8701, 0.4], ["P", 0.3645, 0.6177, 0.4011], ["P", 0.6145, 0.3831, 0.3942], ["P", 0.8809, 0.1115, 0.3993], ["P", 0.6231, 0.8788, 0.3999], ["P", 0.8733, 0.6165, 0.4017], ["Ga", 0.9967, 0.2433, 0.3533], ["Ga", 0.2519, 0.9968, 0.3543], ["Ga", 0.9941, 0.7453, 0.3555], ["Ga", 0.2481, 0.4976, 0.3527], ["Ga", 0.4962, 0.2499, 0.3522], ["Ga", 0.7512, 0.9979, 0.3534], ["Ga", 0.4942, 0.7492, 0.3554], ["Ga", 0.7504, 0.5042, 0.3532], ["P", 0.125, 0.125, 0.3086], ["P", 0.375, 0.375, 0.3086], ["P", 0.125, 0.625, 0.3086], ["P", 0.375, 0.875, 0.3086], ["P", 0.625, 0.125, 0.3086], ["P", 0.875, 0.375, 0.3086], ["P", 0.625, 0.625, 0.3086], ["P", 0.875, 0.875, 0.3086], ["Ga", 0.0, 0.0, 0.2645], ["Ga", 0.25, 0.25, 0.2645], ["Ga", 0.0, 0.5, 0.2645], ["Ga", 0.25, 0.75, 0.2645], ["Ga", 0.5, 0.0, 0.2645], ["Ga", 0.75, 0.25, 0.2645], ["Ga", 0.5, 0.5, 0.2645], ["Ga", 0.75, 0.75, 0.2645], ["P", 0.125, 0.375, 0.2204], ["P", 0.375, 0.125, 0.2204], ["P", 0.125, 0.875, 0.2204], ["P", 0.375, 0.625, 0.2204], ["P", 0.625, 0.375, 0.2204], ["P", 0.875, 0.125, 0.2204], ["P", 0.625, 0.875, 0.2204], ["P", 0.875, 0.625, 0.2204], ["Ga", 0.0, 0.25, 0.1763], ["Ga", 0.25, 0.0, 0.1763], ["Ga", 0.0, 0.75, 0.1763], ["Ga", 0.25, 0.5, 0.1763], ["Ga", 0.5, 0.25, 0.1763], ["Ga", 0.75, 0.0, 0.1763], ["Ga", 0.5, 0.75, 0.1763], ["Ga", 0.75, 0.5, 0.1763], ["P", 0.125, 0.125, 0.1322], ["P", 0.375, 0.375, 0.1322], ["P", 0.125, 0.625, 0.1322], ["P", 0.375, 0.875, 0.1322], ["P", 0.625, 0.125, 0.1322], ["P", 0.875, 0.375, 0.1322], ["P", 0.625, 0.625, 0.1322], ["P", 0.875, 0.875, 0.1322], ["Ga", 0.9999, 0.0012, 0.0854], ["Ga", 0.2509, 0.2468, 0.0882], ["Ga", 0.0045, 0.497, 0.0893], ["Ga", 0.2559, 0.7483, 0.0851], ["Ga", 0.5028, 0.9969, 0.0872], ["Ga", 0.7458, 0.2539, 0.0877], ["Ga", 0.4954, 0.5073, 0.0862], ["Ga", 0.7545, 0.7478, 0.0877], ["P", 0.1153, 0.3616, 0.0451], ["P", 0.3867, 0.136, 0.0429], ["P", 0.1403, 0.8852, 0.0382], ["P", 0.3626, 0.6111, 0.038], ["P", 0.627, 0.3886, 0.0417], ["P", 0.8723, 0.1367, 0.0418], ["P", 0.6148, 0.8532, 0.0414], ["P", 0.8981, 0.6328, 0.0447], ["Ga", 0.979, 0.2908, 0.9886], ["Ga", 0.2871, 0.0041, 0.9952], ["Ga", 0.0574, 0.7207, 0.9984], ["Ga", 0.2224, 0.454, 0.9889], ["Ga", 0.4844, 0.2837, 0.9969], ["Ga", 0.735, 0.0024, 0.0116], ["Ga", 0.4702, 0.7404, 0.9891], ["Ga", 0.7675, 0.514, 0.0028], ["Dy", 0.857, 0.3392, 0.532], ["O", 0.7709, 0.9272, 0.7973], ["O", 0.638, 0.0774, 0.7399], ["O", 0.0867, 0.8634, 0.6393], ["Dy", 0.3881, 0.8744, 0.5281], ["O", 0.238, 0.2832, 0.8606], ["O", 0.3919, 0.16, 0.7596], ["O", 0.7827, 0.1425, 0.858], ["O", 0.9482, 0.174, 0.9448], ["O", 0.6229, 0.6428, 0.8324], ["Hf", 0.8123, 0.3216, 0.8319], ["Dy", 0.936, 0.6875, 0.5203], ["O", 0.7039, 0.7729, 0.664], ["O", 0.9749, 0.3758, 0.8599], ["Dy", 0.4222, 0.9495, 0.9049], ["O", 0.8869, 0.2003, 0.7822], ["Dy", 0.2244, 0.5034, 0.5115], ["O", 0.1251, 0.1079, 0.5985], ["Dy", 0.9482, 0.1781, 0.6246], ["O", 0.8081, 0.5442, 0.5519], ["O", 0.0014, 0.9226, 0.5015], ["O", 0.8817, 0.8853, 0.876], ["O", 0.9246, 0.3433, 0.7129], ["Dy", 0.8012, 0.8085, 0.932], ["O", 0.0937, 0.6311, 0.5644], ["Dy", 0.8128, 0.9692, 0.5326], ["O", 0.9438, 0.585, 0.6504], ["O", 0.5372, 0.7601, 0.5589], ["O", 0.2444, 0.0212, 0.5307], ["O", 0.8578, 0.4029, 0.9678], ["Dy", 0.6082, 0.5858, 0.5396], ["O", 0.155, 0.7809, 0.718], ["Dy", 0.0831, 0.833, 0.8834], ["O", 0.2149, 0.402, 0.5738], ["Dy", 0.9344, 0.0176, 0.822], ["Dy", 0.765, 0.4504, 0.6289], ["O", 0.7024, 0.9894, 0.5916], ["O", 0.0817, 0.0432, 0.7637], ["O", 0.049, 0.399, 0.5049], ["Dy", 0.8155, 0.7376, 0.8222], ["O", 0.7809, 0.796, 0.4946], ["O", 0.5714, 0.4891, 0.6058], ["O", 0.0583, 0.1387, 0.684], ["Dy", 0.7551, 0.1946, 0.9268], ["O", 0.9087, 0.9261, 0.6925], ["O", 0.0666, 0.5588, 0.774], ["Dy", 0.5931, 0.6436, 0.7081], ["O", 0.636, 0.2772, 0.8004], ["O", 0.7861, 0.4484, 0.7844], ["O", 0.2339, 0.549, 0.6439], ["Dy", 0.4742, 0.7843, 0.8118], ["O", 0.2719, 0.9814, 0.6852], ["Dy", 0.6199, 0.0754, 0.8164], ["O", 0.1065, 0.366, 0.948], ["O", 0.2693, 0.0822, 0.9407], ["Dy", 0.5577, 0.8481, 0.6216], ["O", 0.6416, 0.169, 0.4635], ["Dy", 0.3835, 0.4088, 0.6146], ["Dy", 0.5595, 0.4653, 0.808], ["Dy", 0.443, 0.9907, 0.7243], ["O", 0.9551, 0.3661, 0.6024], ["O", 0.4943, 0.0243, 0.5007], ["O", 0.8442, 0.3674, 0.4621], ["O", 0.3981, 0.8897, 0.9737], ["Dy", 0.2619, 0.7544, 0.6552], ["O", 0.338, 0.6261, 0.816], ["Dy", 0.1156, 0.9175, 0.5692], ["O", 0.719, 0.4825, 0.6954], ["O", 0.7126, 0.3759, 0.883], ["O", 0.5628, 0.9049, 0.857], ["O", 0.8297, 0.6369, 0.8864], ["Dy", 0.9869, 0.5231, 0.9189], ["O", 0.3194, 0.8783, 0.598], ["Dy", 0.7397, 0.8987, 0.7291], ["O", 0.3489, 0.2775, 0.6648], ["Dy", 0.903, 0.5432, 0.7304], ["O", 0.9208, 0.1488, 0.5509], ["O", 0.4312, 0.2214, 0.5823], ["O", 0.1291, 0.5963, 0.874], ["Hf", 0.0314, 0.2196, 0.7411], ["O", 0.7316, 0.9967, 0.953], ["O", 0.1092, 0.1436, 0.4634], ["Dy", 0.1471, 0.1995, 0.5315], ["O", 0.3351, 0.9169, 0.7855], ["Dy", 0.1361, 0.4382, 0.8258], ["O", 0.2938, 0.2965, 0.4907], ["O", 0.3632, 0.3747, 0.9653], ["Dy", 0.1206, 0.1867, 0.9096], ["O", 0.5024, 0.029, 0.6505], ["O", 0.4704, 0.4605, 0.5034], ["O", 0.2879, 0.7218, 0.4983], ["Dy", 0.7294, 0.2898, 0.7303], ["O", 0.4631, 0.462, 0.8734], ["Dy", 0.6422, 0.5609, 0.9021], ["O", 0.5512, 0.8186, 0.7471], ["O", 0.671, 0.2775, 0.5521], ["Dy", 0.2688, 0.0959, 0.8118], ["Dy", 0.8974, 0.7839, 0.6401], ["O", 0.4837, 0.6858, 0.9312], ["O", 0.5583, 0.2194, 0.9473], ["Dy", 0.4972, 0.2448, 0.5138], ["Dy", 0.1754, 0.7263, 0.7837], ["O", 0.085, 0.6126, 0.4689], ["O", 0.9136, 0.8319, 0.5721], ["O", 0.4526, 0.7308, 0.668], ["O", 0.6205, 0.6224, 0.4669], ["O", 0.0227, 0.8092, 0.816], ["Dy", 0.3273, 0.6211, 0.8891], ["O", 0.9896, 0.7706, 0.9459], ["O", 0.2934, 0.819, 0.8778], ["O", 0.715, 0.6314, 0.9639], ["O", 0.7896, 0.7011, 0.7495], ["O", 0.7524, 0.2509, 0.6512], ["Dy", 0.3483, 0.3288, 0.7305], ["Dy", 0.3153, 0.0914, 0.6268], ["Hf", 0.0842, 0.5082, 0.6095], ["O", 0.1735, 0.3046, 0.7678], ["O", 0.1447, 0.5987, 0.9679], ["O", 0.4339, 0.1148, 0.8579], ["Dy", 0.6192, 0.159, 0.6098], ["Dy", 0.4145, 0.2833, 0.8992], ["O", 0.1082, 0.0349, 0.8609], ["Hf", 0.0923, 0.9523, 0.7023], ["O", 0.4867, 0.4716, 0.7429]]}, "definitions": "The barrier for holes is the channel's valence edge less the insulator's, and that for electrons is the insulator's conduction edge less the channel's. By our own rule, the glass's valence edge passes over one filled level for every 20 anions, which in oxides usually puts it 0.2 to 0.7 eV under the highest, and with nitrogen can put it further. Its conduction edge passes over up to as many empty levels that are spread over fewer than ten atoms.", "run_times": ["r²SCAN and HSE06 on the channel's crystal in our DFT code (8 atoms): 15 s on 16 vCPUs (AMD EPYC).", "melt, quench and vibrations of the glass with PET-MAD, 6 runs (97 atoms): 1,335 to 1,439 s each on 4 vCPUs (AMD EPYC).", "r²SCAN relaxation of the glass in our DFT code, 6 runs (97 atoms): 155 to 1,156 s each on 16 vCPUs (AMD EPYC, Intel Xeon).", "levels of the glass in our DFT code, once with HSE06 and twice with dielectric-dependent PBE0, 6 runs (97 atoms): 269 to 826 s each on 16 vCPUs (AMD EPYC, Intel Xeon).", "melt and quench of the insulator on the channel with PET-MAD, 10 runs (212 atoms): 507 to 1,205 s each on 16 vCPUs (AMD EPYC, Intel Xeon).", "r²SCAN relaxation of the stack in our DFT code, 10 runs (212 atoms): 209 to 507 s each on 16 vCPUs (AMD EPYC, Intel Xeon)."]}